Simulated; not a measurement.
{"title": "On ZnF₂(110) with one added ZnF₂ unit, Hacac hands one acac to one Zn atom, and leaves with one of the surface's halogen atoms", "sort": "barrier of a ligand exchange", "process": "A model of a step in thermal atomic layer etching. Materials and reagents are varied systematically, so this pair needn't be a known or workable etch.", "equation": "F* + Hacac → acac* + HF", "notation": "A star marks what is bound to the surface. Each gas is the one written molecule, though some would condense or form dimers, as those of Al and Ga do strongly. acac is acetylacetonate.", "surface": "ZnF₂(110) with one added ZnF₂ unit. The reacting atom is the added Zn. It starts with 5 F as neighbours, of which no F is terminal. Only paths that hand the ligand to that atom were searched.", "series": [{"series": "On fluorides and fluorinated surfaces, Hacac hands one acac to a metal atom, and leaves with one of the surface's halogen atoms", "what_changes": "the surface", "here": "ZnF₂(110) with one added ZnF₂ unit"}, {"series": "On surfaces of ZnF₂, Hacac hands one acac to a metal atom, and leaves with one of the surface's halogen atoms", "what_changes": "the face or the site", "here": "ZnF₂(110) with one added ZnF₂ unit"}, {"series": "On ZnF₂(110) with one added ZnF₂ unit, a reagent hands one acac to one Zn atom, and leaves with one of the surface's halogen atoms", "what_changes": "the reagent", "here": "Hacac"}, {"series": "On ZnF₂(110) with one added ZnF₂ unit, HL hands one L to one Zn atom, and leaves with one of the surface's halogen atoms", "what_changes": "the ligand L", "here": "acac"}], "method": {"slab": "The slab was cut from the crystal, at r²SCAN+rVV10's lattice, as a stoichiometric and nonpolar one whose ending the learned potential PET-MAD chose. Both its sides were relaxed in r²SCAN+rVV10 before its lowest atoms were held. One formula unit was then put on top, in the lowest place that the potential found, as a model of a rough surface. For this record DFT relaxed all but the 40 held atoms of the slab's 147 (Zn₄₉F₉₈), in a periodic cell of 13.24 by 14.13 Å at 62° (1.65 nm²) that is 27.5 Å high.", "dft": "Plane-wave PAW DFT, with a cutoff of 570 eV (around which the plane waves fade out), the Γ point alone, Gaussian smearing of 0.02 eV and a dipole correction. Each gas is one molecule in a box, at the same cutoff. Structures were converged on r²SCAN+rVV10's own forces, to 0.03 eV/Å unless a doubt says otherwise, by our optimiser, in which a learned potential only chooses the next point. Each energy is then a single point with a search for lower electronic states, magnetic ones included. The values in HSE06-D3(BJ), rev-vdW-DF2, RPBE and ωB97M-V are such single points on r²SCAN+rVV10's structures, and not those methods' own minima or saddles. RPBE has no dispersion term, so can put a state that dispersion binds, as it does a large adsorbed molecule, far too high.", "search": "Paths were searched with the potential PET-MAD (PET-MAD-S 1.6, learned from r²SCAN without spin), with D3(BJ) added. From 32 choices of reacting atoms it relaxed 333 poses with the bonds half made, tried to climb from 56 of them to saddles, and drove the bonds from 30 other starts, and found 19 paths, repeats included. The choices were of these sorts: H goes to a bridging F of the same Zn atom; H goes to a bridging F that isn't bonded to that Zn atom. 4 of the lowest paths were then tried in the DFT run that was kept. The record gives one that runs downhill from the gas if there is one, and otherwise the lowest, preferring those without side reactions. Each saddle has a negative curvature in DFT, and was followed down on both sides. A lower path, or another reaction altogether, may exist. Any barrier between the gas and the path's start wasn't searched for in DFT. Where a path's products lie above its saddle, it was ranked mostly by their energy in the potential. The potential also searched for deeper bound states, from about 30 starts in which the ligand had already passed. DFT relaxed the deeper bound state itself from a given start, which was adapted from a like gas's structure on this face.", "zero_point_terms": "They are harmonic, from the vibrations of 12 atoms at and around the reacting bonds, with all the others held. None is given for a value whose free molecule isn't wholly among those atoms.", "warnings": "The optimiser's points go through the program's interface for dynamics, which can warn of a trajectory's energy whenever the search jumps to an unrelated structure. A real change of electronic state at a given structure shows against its single point, and is then listed as a doubt."}, "known_errors": ["This sort missed our check against the temperatures at which chlorosilanes begin to exchange Cl for F on fluoride powders, which tests only an order. Over 14 cases, the path's highest point over the free reagent in r²SCAN+rVV10 put 16 of 22 like pairs (73%) in the measured order, where the mark was 75% and chance gives 50%. No other reagent or sort of surface was tested. Si(CH₃)₄, which doesn't react, lay above SiCl₄ on 5 of the 5 fluorides that have both values, where the mark was 5 of 6. No single step's measured barrier was found.", "A search with twice the effort and another seed led DFT to a highest saddle or a product over 0.1 eV lower in 8 of 28 repeated cases (by up to 1.19 eV), and to another sort of outcome in 3. On bare oxides alone, it found a lower one in 4 of 7. A finer k-mesh changed 14 cases' energies by 0.003 eV on average (0.4% of their mean size), and by at most 0.01.", "Molecules and crystals passed our check of the changes between like cases, against measured or tabulated enthalpies, which include the vibrations that these energies lack. r²SCAN+rVV10's mean errors, with their shares of the enthalpies' mean size, were 0.17 eV (5%) for 19 sublimations of halides, 0.10 eV (9%) for 13 gaseous dimers and adducts, 0.31 eV (33%) for 9 gas reactions that each exchange two to four F for Cl (half of it from InF₃ alone) and 0.33 eV (35%) for 4 reactions that form gaseous acetylacetonates. In the first two groups its values mostly lie above the enthalpies. On r²SCAN+rVV10's structures the four shares were 4, 8, 50 and 52% in HSE06-D3(BJ); 11, 10, 39 and 46% in rev-vdW-DF2; 43, 42, 41 and 53% in RPBE; 4, 5, 35 and 24% in ωB97M-V.", "Energies are electronic ones, extrapolated to no smearing, with no zero-point, thermal or entropy terms and no spin–orbit coupling. They hold for this slab and coverage, and the slab's size wasn't varied for this case."], "doubts": ["Some of these results are doubtful; see the notes after them."], "reacting_bonds": {"site_and_mechanism": "H goes to a bridging F of the same Zn atom", "bonds_to_form": ["O149–Zn145", "H148–F147"], "bonds_to_break": ["H148–O155"], "bonds_free_to_break_or_stay": ["F147–Zn145"]}, "outcome": "One saddle was found on the path. This path's largest rise is from the adsorbed complex to the products apart. Off this path, a larger rise is the leaving molecule's desorption (with any later settling of the surface), after the exchange, from the most strongly bound state that was found.", "values": [{"quantity": "barrier", "definition": "The energy of the saddle less that of the adsorbed complex. The path itself starts 0.46 eV above the latter, and no barrier between those two was calculated.", "eV": {"r²SCAN+rVV10": 0.7, "HSE06-D3(BJ)": 0.58, "rev-vdW-DF2": 0.55, "RPBE": 0.07, "ωB97M-V": 0.67}, "agreement": "The slab's 4 methods with dispersion span 0.15 eV, or 21% of r²SCAN+rVV10's value.", "zero_point_term_to_add_eV": {"r²SCAN+rVV10": -0.04}}, {"quantity": "saddle's energy from the gas", "definition": "The energy of the saddle less that of the reactants apart. It's negative where the saddle lies below the gas's level.", "eV": {"r²SCAN+rVV10": -1.11, "HSE06-D3(BJ)": -1.05, "rev-vdW-DF2": -0.98, "RPBE": -0.36, "ωB97M-V": -1.13}, "agreement": "The slab's 4 methods with dispersion agree on the sign, and span 0.15 eV, or 14% of r²SCAN+rVV10's value. RPBE, without dispersion, has the same sign as r²SCAN+rVV10."}, {"quantity": "reverse barrier", "definition": "The energy of the saddle less that of the path's end.", "eV": {"r²SCAN+rVV10": 0.37, "HSE06-D3(BJ)": 0.46, "rev-vdW-DF2": 0.45, "RPBE": 0.57, "ωB97M-V": 0.29}, "agreement": "The slab's 4 methods with dispersion span 0.17 eV, or 46% of r²SCAN+rVV10's value.", "zero_point_term_to_add_eV": {"r²SCAN+rVV10": 0.03}}, {"quantity": "largest rise", "definition": "Each method's own largest rise from one state to a later one, between the reactants and the products, among the path's states that it calculated. In r²SCAN+rVV10 it's from the adsorbed complex to the products apart.", "eV": {"r²SCAN+rVV10": 0.87, "HSE06-D3(BJ)": 0.69, "rev-vdW-DF2": 0.71, "RPBE": 0.71, "ωB97M-V": 0.83}, "agreement": "The slab's 4 methods with dispersion span 0.18 eV, or 21% of r²SCAN+rVV10's value.", "zero_point_term_to_add_eV": {"r²SCAN+rVV10": -0.13}}, {"quantity": "adsorption energy", "definition": "The energy of the adsorbed complex less that of the reactants apart. It's negative where the gas binds, before it reacts. Only places near the reacting sites were searched.", "eV": {"r²SCAN+rVV10": -1.81, "HSE06-D3(BJ)": -1.63, "rev-vdW-DF2": -1.53, "RPBE": -0.42, "ωB97M-V": -1.8}, "agreement": "The slab's 4 methods with dispersion agree on the sign, and span 0.28 eV, or 15% of r²SCAN+rVV10's value. RPBE, without dispersion, has the same sign as r²SCAN+rVV10."}, {"quantity": "reaction energy", "definition": "The energy of the products apart less that of the reactants apart. It's negative where the step releases energy. The surface after was relaxed from this path's end, and may not be in its lowest form.", "eV": {"r²SCAN+rVV10": -0.94, "HSE06-D3(BJ)": -0.94, "rev-vdW-DF2": -0.83, "RPBE": -0.22, "ωB97M-V": -0.97}, "agreement": "The slab's 4 methods with dispersion agree on the sign, and span 0.14 eV, or 15% of r²SCAN+rVV10's value. RPBE, without dispersion, has the same sign as r²SCAN+rVV10."}, {"quantity": "reaction energy before anything leaves", "definition": "The energy of the path's end less that of the reactants apart.", "eV": {"r²SCAN+rVV10": -1.48, "HSE06-D3(BJ)": -1.51, "rev-vdW-DF2": -1.43, "RPBE": -0.93, "ωB97M-V": -1.42}, "agreement": "The slab's 4 methods with dispersion agree on the sign, and span 0.09 eV, or 6% of r²SCAN+rVV10's value. RPBE, without dispersion, has the same sign as r²SCAN+rVV10."}, {"quantity": "desorption energy of what leaves", "definition": "The energy of the products apart less that of the path's end. It includes the surface's relaxation afterwards, and no barrier to it was searched for.", "eV": {"r²SCAN+rVV10": 0.54, "HSE06-D3(BJ)": 0.57, "rev-vdW-DF2": 0.6, "RPBE": 0.71, "ωB97M-V": 0.45}, "agreement": "The slab's 4 methods with dispersion agree on the sign, and span 0.15 eV, or 28% of r²SCAN+rVV10's value. RPBE, without dispersion, has the same sign as r²SCAN+rVV10.", "zero_point_term_to_add_eV": {"r²SCAN+rVV10": -0.06}}, {"quantity": "energy of the deepest bound state that was found", "definition": "From the reactants apart. DFT relaxed it from a given start. The way into it wasn't calculated. In it the exchange is done, and the molecule that is to leave is still adsorbed. It has the bonds Zn27–F147 2.04, Zn44–O155 2.06, Zn145–O149 1.90, Zn145–O155 2.05 and F147–H148 1.02 Å.", "eV": {"r²SCAN+rVV10": -2.1, "HSE06-D3(BJ)": -1.9, "rev-vdW-DF2": -1.8, "RPBE": -0.73, "ωB97M-V": -2.02}, "agreement": "The slab's 4 methods with dispersion agree on the sign, and span 0.30 eV, or 14% of r²SCAN+rVV10's value. RPBE, without dispersion, has the same sign as r²SCAN+rVV10."}, {"quantity": "rise from that state", "definition": "The energy of the leaving gas and the surface after the step, less that state's. It is the leaving molecule's desorption (with any later settling of the surface), after the exchange, from the most strongly bound state that was found. It matters only if the molecule reaches that state. The other values count from the path's own states.", "eV": {"r²SCAN+rVV10": 1.16, "HSE06-D3(BJ)": 0.97, "rev-vdW-DF2": 0.97, "RPBE": 0.51, "ωB97M-V": 1.04}, "agreement": "The slab's 4 methods with dispersion span 0.19 eV, or 16% of r²SCAN+rVV10's value."}], "rate_constants": {"about": "log₁₀ of rates in s⁻¹ over one saddle at one site, by harmonic transition-state theory. Each takes its method's energies, and r²SCAN+rVV10's quantum vibrations of the atoms that the zero-point terms cover, with those under 50 cm⁻¹ raised to that. The spread is that of the methods with dispersion. It isn't the whole error, since tunnelling, other paths, anharmonic motion and the other atoms' entropy are left out. None is given where a barrier is too low for the theory, or from a molecule that the method binds by under 3kT. They haven't been checked against measurements, and aren't rates of growth or etching.", "tables": [{"of": "From the adsorbed complex over the saddle. The molecule can desorb instead, so this doesn't rank gases by how readily they react. The products lie above this saddle, so the whole step can be far slower.", "rates": [{"celsius": 150, "log10_per_second": {"r²SCAN+rVV10": 4.8, "HSE06-D3(BJ)": 6.2, "rev-vdW-DF2": 6.5, "RPBE": null, "ωB97M-V": 5.2}, "spread_in_decades": 1.7}, {"celsius": 250, "log10_per_second": {"r²SCAN+rVV10": 6.3, "HSE06-D3(BJ)": 7.5, "rev-vdW-DF2": 7.7, "RPBE": null, "ωB97M-V": 6.6}, "spread_in_decades": 1.4}, {"celsius": 350, "log10_per_second": {"r²SCAN+rVV10": 7.4, "HSE06-D3(BJ)": 8.3, "rev-vdW-DF2": 8.5, "RPBE": null, "ωB97M-V": 7.6}, "spread_in_decades": 1.1}]}, {"of": "Backwards from the path's end over the saddle. The molecule can desorb instead, so this doesn't rank gases by how readily they react.", "rates": [{"celsius": 150, "log10_per_second": {"r²SCAN+rVV10": 7.6, "HSE06-D3(BJ)": 6.6, "rev-vdW-DF2": 6.7, "RPBE": 5.2, "ωB97M-V": 8.6}, "spread_in_decades": 2.0}, {"celsius": 250, "log10_per_second": {"r²SCAN+rVV10": 8.6, "HSE06-D3(BJ)": 7.7, "rev-vdW-DF2": 7.8, "RPBE": 6.6, "ωB97M-V": 9.4}, "spread_in_decades": 1.7}, {"celsius": 350, "log10_per_second": {"r²SCAN+rVV10": 9.2, "HSE06-D3(BJ)": 8.5, "rev-vdW-DF2": 8.6, "RPBE": 7.6, "ωB97M-V": 9.9}, "spread_in_decades": 1.4}]}]}, "notes": ["The potential also found a route to the products apart with no saddle, whose top it puts at -1.1 eV, so the gas may be able to leave without crossing this one."], "states": {"about": "All of these are r²SCAN+rVV10's, unless a key names another method. An atom's number is its place in the cell, and a bonded neighbour is any atom within about 1.3 times the sum of the covalent radii, which at a saddle can be a mere contact. Energies count from the surface before the step, with any arriving gas far away. An imaginary wavenumber is from DFT's curvature along a direction that the optimiser's model gave, so its size is a lower limit. Stiff vibrations are the harmonic ones above 1300 cm⁻¹, of the atoms around the reacting bonds alone. A slab's gap and edges are those of the whole thin slab at its k-points, surface states and underside included, so they aren't the material's own. Where a molecule has no bound empty level, its LUMO is a state of its box. The dipole is the whole cell's, and is positive where its positive end is on top.", "in_order": [{"state": "the surface before the step", "is": "a minimum", "lengths_Å": {"F147–Zn145": 1.9}, "bonded_neighbours_Å": {"Zn145": "F146 1.90, F147 1.90, F131 2.05, F130 2.05, F100 2.15", "F147": "Zn145 1.90, Zn44 1.94"}, "bader_charges_e": {"Zn145": 1.5, "F147": -0.74}, "gap_eV": {"r²SCAN+rVV10": 3.8, "HSE06-D3(BJ)": 5.57}, "band_edges_from_the_vacuum_eV": {"r²SCAN+rVV10": {"highest_filled": -8.19, "lowest_empty": -4.39}, "HSE06-D3(BJ)": {"highest_filled": -9.48, "lowest_empty": -3.91}}, "dipole_e_Å": 0.12}, {"state": "the arriving gas", "is": "a molecule of C₅H₈O₂", "lengths_Å": {"H148–O155": 1.03}, "stiff_vibrations_per_cm": [1336, 1555, 1634, 2609], "bonded_neighbours_Å": {"H148": "O155 1.03", "O149": "C150 1.25", "O155": "H148 1.03, C153 1.31"}, "bader_charges_e": {"H148": 0.64, "O149": -1.2, "O155": -1.2}, "homo_lumo_gap_eV": {"r²SCAN+rVV10": 4.08, "HSE06-D3(BJ)": 4.96}}, {"state": "the adsorbed complex", "is": "a minimum off the path, the lowest that was found with the gas whole, which may lie at another site", "energy_eV": -1.81, "lengths_Å": {"H148–O155": 0.99, "O149–Zn145": 1.97, "O155–Zn27": 2.59}, "stiff_vibrations_per_cm": [1315, 1449, 1535, 3352], "bonded_neighbours_Å": {"Zn27": "F66 2.00, F102 2.00, F63 2.00, F124 2.00, F99 2.02", "Zn145": "F147 1.91, F146 1.93, F131 2.18, F130 2.19, O149 1.97", "H148": "O155 0.99", "O149": "C150 1.27, Zn145 1.97", "O155": "H148 0.99, C153 1.33"}, "bader_charges_e": {"Zn27": 1.52, "Zn145": 1.48, "H148": 0.66, "O149": -1.22, "O155": -1.19, "sum over the atoms from the gas": 0.14}, "gap_eV": {"r²SCAN+rVV10": 3.56, "HSE06-D3(BJ)": 4.56}, "dipole_e_Å": 0.86}, {"state": "the path's start", "is": "a minimum", "energy_eV": -1.34, "lengths_Å": {"O149–Zn145": 1.91, "H148–F147": 3.8, "H148–O155": 0.98, "F147–Zn145": 1.93}}, {"state": "the saddle", "is": "a saddle", "energy_eV": -1.11, "lengths_Å": {"O149–Zn145": 2.0, "H148–F147": 1.47, "H148–O155": 1.01, "F147–Zn145": 2.39}, "angles_deg": {"F147–Zn145–O149": 141, "O155–H148–F147": 138, "Zn145–F147–H148": 71}, "imaginary_wavenumber_per_cm": 80, "stiff_vibrations_per_cm": [1431, 1588, 2915], "bonded_neighbours_Å": {"Zn145": "F146 1.90, F131 2.11, F130 2.12, O149 2.00, O155 2.16", "F147": "Zn44 1.90", "H148": "O155 1.01", "O149": "C150 1.25, Zn145 2.00", "O155": "H148 1.01, C153 1.34, Zn145 2.16"}, "bader_charges_e": {"Zn145": 1.49, "F147": -0.77, "H148": 0.68, "O149": -1.2, "O155": -1.23}, "gap_eV": {"r²SCAN+rVV10": 3.31, "HSE06-D3(BJ)": 4.37}, "dipole_e_Å": 0.98, "other_bonds_since_the_reactants": "F100–Zn145 parted"}, {"state": "the path's end", "is": "a minimum", "energy_eV": -1.48, "lengths_Å": {"O149–Zn145": 1.9, "H148–F147": 1.08, "H148–O155": 1.26, "F147–Zn145": 3.67}, "stiff_vibrations_per_cm": [1325, 1406, 1537, 1714], "bonded_neighbours_Å": {"Zn145": "F146 1.85, F130 1.96, O149 1.90, O155 1.98", "F147": "H148 1.08, Zn44 1.98", "H148": "F147 1.08", "O149": "C150 1.27, Zn145 1.90", "O155": "C153 1.30, Zn145 1.98"}, "bader_charges_e": {"Zn145": 1.45, "F147": -0.76, "H148": 0.71, "O149": -1.21, "O155": -1.24}, "gap_eV": {"r²SCAN+rVV10": 3.31, "HSE06-D3(BJ)": 4.29}, "dipole_e_Å": 1.09, "other_bonds_since_the_reactants": "Zn145–O155 formed, and F100–Zn145 and F131–Zn145 parted"}, {"state": "the surface after the step", "is": "a minimum", "lengths_Å": {"O149–Zn145": 1.9}, "stiff_vibrations_per_cm": [1388, 1557], "bonded_neighbours_Å": {"Zn145": "O149 1.90, O155 2.05, F146 1.91, F130 2.06", "O149": "C150 1.27, Zn145 1.90", "O155": "C153 1.30, Zn44 2.05, Zn145 2.05"}, "bader_charges_e": {"Zn145": 1.47, "O149": -1.21, "O155": -1.23}, "gap_eV": {"r²SCAN+rVV10": 2.81, "HSE06-D3(BJ)": 3.76}, "band_edges_from_the_vacuum_eV": {"r²SCAN+rVV10": {"highest_filled": -6.52, "lowest_empty": -3.71}, "HSE06-D3(BJ)": {"highest_filled": -7.0, "lowest_empty": -3.24}}, "dipole_e_Å": 0.73, "other_bonds_since_the_reactants": "Zn44–O155 and Zn145–O155 formed"}, {"state": "the leaving gas", "is": "a molecule of HF", "lengths_Å": {"H148–F147": 0.92}, "stiff_vibrations_per_cm": [4093], "bonded_neighbours_Å": {"F147": "H148 0.92", "H148": "F147 0.92"}, "bader_charges_e": {"F147": -0.72, "H148": 0.72}, "homo_lumo_gap_eV": {"r²SCAN+rVV10": 9.74, "HSE06-D3(BJ)": 10.74}}]}, "structures": {"about": "Positions in Å of the reacting groups and the atoms that hold them, with the vacuum along +z. The minima and saddles are r²SCAN+rVV10's. The slab is periodic in its plane, so two bonded atoms may be printed a cell apart.", "the path's start": "Zn44 9.98 9.38 13.96; F130 13.16 6.42 15.06; F131 13.14 9.21 14.97; Zn145 11.82 7.88 16.09; F146 10.54 6.47 15.83; F147 10.51 9.26 15.80; H148 13.33 11.64 16.71; O149 12.99 8.10 17.58; C150 14.25 8.05 17.66; C151 14.88 6.70 17.82; C152 15.09 9.19 17.60; C153 14.71 10.48 17.33; C154 15.70 11.58 17.18; O155 13.44 10.80 17.21; H156 14.40 6.17 18.65; H157 15.95 6.74 17.97; H158 14.65 6.11 16.92; H159 16.15 9.02 17.73; H160 15.38 12.28 16.41; H161 16.70 11.21 16.97; H162 15.74 12.14 18.12", "the saddle": "Zn44 9.96 9.37 13.92; F130 13.16 6.38 15.02; F131 13.09 9.17 15.12; Zn145 12.03 7.71 16.23; F146 10.58 6.54 15.88; F147 10.33 9.32 15.79; H148 10.97 9.65 17.07; O149 13.51 7.32 17.52; C150 14.24 8.16 18.09; C151 15.60 7.72 18.52; C152 13.88 9.53 18.34; C153 12.66 10.07 18.05; C154 12.35 11.51 18.11; O155 11.66 9.25 17.69; H156 15.74 7.89 19.59; H157 16.36 8.31 18.00; H158 15.75 6.67 18.29; H159 14.65 10.18 18.72; H160 12.22 11.88 17.09; H161 13.15 12.08 18.56; H162 11.42 11.68 18.66", "the path's end": "Zn44 9.98 9.38 13.95; F130 13.18 6.26 15.15; F131 13.25 9.35 15.08; Zn145 11.94 6.47 16.66; F146 10.32 6.02 15.89; F147 10.13 9.58 15.92; H148 10.86 9.04 16.50; O149 13.06 6.05 18.14; C150 13.69 6.95 18.78; C151 14.78 6.44 19.68; C152 13.49 8.34 18.69; C153 12.52 8.99 17.94; C154 12.40 10.47 17.96; O155 11.66 8.36 17.20; H156 15.02 7.14 20.47; H157 15.68 6.28 19.08; H158 14.49 5.47 20.10; H159 14.13 8.96 19.29; H160 12.63 10.86 16.96; H161 13.07 10.93 18.68; H162 11.37 10.76 18.18", "the deeper bound state": "Zn27 3.41 9.36 13.92; Zn44 10.02 9.39 13.98; F130 13.12 6.40 15.11; Zn145 11.76 7.66 16.04; F146 10.37 6.37 15.81; F147 4.18 9.36 15.81; H148 5.18 9.37 15.62; O149 12.50 7.96 17.76; C150 12.38 9.07 18.37; C151 13.17 9.19 19.63; C152 11.57 10.15 17.97; C153 10.77 10.27 16.84; C154 10.09 11.59 16.61; O155 10.58 9.33 15.96; H156 13.02 10.14 20.14; H157 14.23 9.07 19.39; H158 12.91 8.37 20.30; H159 11.60 11.02 18.60; H160 10.76 12.20 15.99; H161 9.97 12.14 17.54; H162 9.12 11.46 16.14"}, "notes_on_the_results": {"doubts": ["The path's start lies 0.46 eV above the adsorbed complex. No path up to it was converged, so a higher saddle may lie there.", "Another proposed path, which might be lower, came to nothing in DFT. The path has a hump, at which no saddle was found."]}, "run_times": ["search for a molecule's low forms with the learned potential OrbMol-v2, 2 runs (2 to 15 atoms): 16 to 105 s each on 8 vCPUs (AMD EPYC).", "search for the step's paths with the learned potential PET-MAD and D3(BJ), 2 runs (162 atoms): 5,752 to 7,977 s each on 16 vCPUs (AMD EPYC, Intel Xeon).", "r²SCAN+rVV10 relaxation, with the learned potential PET-MAD choosing the steps, 15 runs (147 to 162 atoms): 62 to 681 s each on 16 vCPUs (AMD EPYC, AMD EPYC 9755, Intel Xeon, Intel Xeon 6975P-C).", "r²SCAN+rVV10 single point, with a search for lower electronic states, 18 runs (147 to 162 atoms): 62 to 324 s each on 16 vCPUs (AMD EPYC, AMD EPYC 9755, Intel Xeon, Intel Xeon 6975P-C).", "r²SCAN+rVV10 relaxation of a molecule in the DFT code, with the learned potential PET-MAD choosing the steps, 4 runs (2 to 15 atoms): 11 to 29 s each on 8 vCPUs (AMD EPYC, AMD EPYC 9755).", "r²SCAN+rVV10 single point of a molecule in the DFT code, with a search for lower electronic states, 6 runs (2 to 15 atoms): 14 to 48 s each on 8 vCPUs (AMD EPYC, AMD EPYC 9755).", "r²SCAN+rVV10 search for saddles and their ends in the DFT code, with the learned potential PET-MAD choosing the steps, 2 runs (162 atoms): 15,153 to 21,240 s each on 16 vCPUs (AMD EPYC, Intel Xeon Platinum 8488C).", "search for the lowest product with the learned potential PET-MAD and D3(BJ) (162 atoms): 456 s on 16 vCPUs (Intel Xeon).", "rev-vdW-DF2 single point of a molecule in the DFT code, with a search for lower electronic states, 4 runs (2 to 15 atoms): 14 to 31 s each on 8 vCPUs (AMD EPYC).", "RPBE single point of a molecule in the DFT code, with a search for lower electronic states, 4 runs (2 to 15 atoms): 8 to 18 s each on 8 vCPUs (AMD EPYC).", "HSE06-D3(BJ) single point of a molecule in the DFT code, with a search for lower electronic states, 3 runs (2 to 15 atoms): 13 to 35 s each on 8 vCPUs (AMD EPYC).", "ωB97M-V single point of a molecule in the DFT code, with a search for lower electronic states, 3 runs (2 to 15 atoms): 36 to 111 s each on 8 vCPUs (AMD EPYC).", "rev-vdW-DF2 single point, with a search for lower electronic states, 6 runs (147 to 162 atoms): 76 to 199 s each on 16 vCPUs (AMD EPYC, AMD EPYC 9755, Intel Xeon).", "RPBE single point, with a search for lower electronic states, 6 runs (147 to 162 atoms): 43 to 109 s each on 16 vCPUs (AMD EPYC, AMD EPYC 9755, Intel Xeon, Intel Xeon 6975P-C).", "HSE06-D3(BJ) single point, with a search for lower electronic states, 4 runs (147 to 162 atoms): 21 to 30 s each on one H100.", "ωB97M-V single point, with a search for lower electronic states, 4 runs (147 to 162 atoms): 42 to 58 s each on one H100.", "r²SCAN+rVV10 force constants by finite differences in the DFT code, 8 runs (147 to 162 atoms): 505 to 2,467 s each on 16 vCPUs (AMD EPYC, AMD EPYC 9755, Intel Xeon 6975P-C).", "r²SCAN+rVV10 force constants by finite differences in the DFT code, 2 runs (2 to 15 atoms): 41 to 205 s each on 8 vCPUs (AMD EPYC).", "rev-vdW-DF2 single points on 4 structures in the DFT code, with a search for lower electronic states (162 atoms): 620 s on 16 vCPUs (AMD EPYC 9755).", "RPBE single points on 4 structures in the DFT code, with a search for lower electronic states (162 atoms): 382 s on 16 vCPUs (Intel Xeon 6975P-C).", "HSE06-D3(BJ) single points on 4 structures in the DFT code, with a search for lower electronic states (162 atoms): 76 s on one H100.", "ωB97M-V single points on 4 structures in the DFT code, with a search for lower electronic states (162 atoms): 212 s on one H100.", "search for bound states with the learned potential PET-MAD and D3(BJ) (162 atoms): 387 s on 16 vCPUs (Intel Xeon).", "HSE06-D3(BJ) single point, with a search for lower electronic states, 2 runs (147 to 160 atoms): 349 to 567 s each on 16 vCPUs (Intel Xeon).", "ωB97M-V single point, with a search for lower electronic states (147 atoms): 1,938 s on 16 vCPUs (Intel Xeon).", "search for low forms with the learned potential PET-MAD and D3(BJ) (160 atoms): 2,422 s on 16 vCPUs (AMD EPYC).", "a run of the DFT code that needed more memory (160 atoms): 1,156 s on 16 vCPUs (AMD EPYC).", "ωB97M-V single point, with a search for lower electronic states (160 atoms): 2,250 s on 32 vCPUs (Intel Xeon).", "r²SCAN+rVV10 relaxation of a molecule in the DFT code, with the learned potential OrbMol-v2 choosing the steps, 2 runs (2 to 15 atoms): 12 to 28 s each on 16 vCPUs (AMD EPYC).", "HSE06-D3(BJ) single point of a molecule in the DFT code, with a search for lower electronic states (15 atoms): 13 s on one H200.", "ωB97M-V single point of a molecule in the DFT code, with a search for lower electronic states (15 atoms): 21 s on one H200."]}